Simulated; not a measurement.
{"material": "amorphous SiO₂/largely crystalline HfO₂ with an oxide layer of 50% Be and 50% Nb", "family": "dipole layers between amorphous silica and largely crystalline hafnia", "design": {"dopant": "Nb", "codopant": "Be", "share": 50}, "added_cations_1e14_per_cm2": {"Be": 3.63, "Nb": 3.63}, "method": "Learned potentials made this structure. NEP89 quenched the two films, and PET-MAD relaxed them, and then, with every mass set to 25 u, melted the middle of the stack at 5000 K, held it at 3200 K for 4.5 ps, cooled it to 1400 K in 9 ps and then to 100 K, and relaxed it. r²SCAN at 500 eV (PAW, Γ point, dipole correction) then relaxed it for up to 12 steps, towards 0.12 eV/Å. Atoms tagged 0 stayed where the potentials put them, and those tagged 2 moved as one body. The undoped stacks' and crystalline oxides' values were calculated beforehand in the DFT code, with the same PAW files. A threshold shift is the vacuum step of a blank, which is the same stack with a layer of HfO₂, less this stack's.", "check_against_measurements": "This method missed its check: for six elements, differences between mean shifts were 0.32 V off, where 0.25 was allowed and predicting no change gives 0.44. That supports a large change's direction, and not its size. The other quantities are unchecked. No measured shift was compared for Be. No measured shift was compared for Nb.", "limits": "There is no silicon channel, gate metal or fixed charge, and the layer was put at the interface by hand. The potentials have no explicit long-range electrostatics. PET-MAD's energies favour large dipoles more than r²SCAN's do, so it probably exaggerates differences between layers. The slab's free faces can set its gap. The melt's height is fixed by an assumed volume for each oxide, which the added thickness mostly repeats.", "note": "This is one small glass. Its step scatters from glass to glass by 0.6 to 1.2 V, depending on the layer, so only the mean of many is a prediction. A state's shares are as the DFT code divides it among the atoms, and another division would give other shares.", "zero_of_the_shifts": "The blank only adds HfO₂ to HfO₂, which should shift nothing, yet its vacuum step lies 0.26 ± 0.05 V from that of the stack with no layer, for an unknown cause. So the zero of these shifts is unsure by about that much, and those from the blank were mostly more negative than the measured ones. This layer's mean shift is negative from the blank and positive from the stack with no layer, so the calculation doesn't show which way it moves a threshold.", "threshold_shift_of_all_cells_V": {"mean": -0.103, "standard_error": 0.074, "cells": 126, "mean_from_the_stack_with_no_layer": 0.166}, "r2SCAN": {"vacuum_step_hafnia_less_silica_eV": -1.662, "slab_gap_eV": 3.799, "highest_filled_state_shares": {"O": 0.93, "Si": 0.04, "Hf": 0.01, "Nb": 0.0, "Be": 0.03}, "lowest_empty_state_shares": {"O": 0.34, "Si": 0.0, "Hf": 0.1, "Nb": 0.55, "Be": 0.0}, "threshold_shift_V": 0.169, "largest_force_left_eV_per_angstrom": 0.117, "dopants": {"Be": {"effective_coordination_number": 3.09, "oxygen_bond_angstrom": 1.55, "share_of_its_oxygens_on_Si": 0.46, "share_of_its_oxygens_on_Hf": 0.62}, "Nb": {"effective_coordination_number": 4.14, "oxygen_bond_angstrom": 1.869, "share_of_its_oxygens_on_Si": 0.28, "share_of_its_oxygens_on_Hf": 0.67}}, "Si_O_Si_bridges": 41, "oxygens_on_one_Si": 14, "O_O_bonds": 0}, "HSE06_on_that_structure": {"vacuum_step_hafnia_less_silica_eV": -1.77, "slab_gap_eV": 5.008}, "structure_from_the_learned_potentials": {"cell_angstrom": [10.5, 10.5, 29.0], "elements": "O Si Si O O Si Si O O Si O O Si O O O O O Si O O O O O O O O O Si O O Si O O O Si Si O O O Si O O O Si O O Si O O Si Si Si O Si O O O O Si O O Si Si Si O Si Si O O O O Hf Hf O Hf Hf O O O Hf Hf O O O O O O O O O O Hf O O O Hf Hf Hf O O O O O O Hf O Hf O O O O O O O O O Hf Hf Hf O O O Hf O O O Hf O O Hf Hf Hf O O Hf O O Hf O O Hf O Hf Nb Be O O O O O O O O Nb Be O Nb Be O O O O Nb O Be", "tags": "1000101111101001001100001010101011101111000010000101110001101010001001101211121122121222121222211212211122211212112222212111111212112122221111221111111111111111111111", "positions_angstrom": [[10.08, 10.42, 10.296], [2.773, 7.508, 6.293], [5.548, 6.995, 7.097], [3.584, 1.217, 8.038], [2.576, 1.428, 10.44], [3.217, 6.475, 8.804], [10.281, 4.745, 10.739], [0.647, 0.945, 18.005], [4.658, 10.202, 9.995], [6.127, 9.946, 10.706], [7.691, 2.612, 9.437], [2.497, 7.604, 7.893], [1.658, 0.892, 16.726], [8.548, 8.969, 6.135], [0.393, 4.509, 6.872], [9.871, 8.295, 11.987], [6.854, 7.806, 7.609], [10.115, 5.268, 9.235], [3.964, 1.126, 9.603], [4.581, 8.035, 12.496], [9.142, 8.653, 8.706], [6.147, 5.694, 6.336], [2.276, 0.732, 5.906], [8.913, 0.657, 7.672], [0.631, 3.358, 10.805], [10.33, 0.14, 5.528], [7.698, 3.719, 16.665], [8.212, 4.478, 7.579], [9.828, 9.91, 11.83], [4.796, 1.503, 5.756], [8.844, 4.627, 11.432], [2.027, 4.667, 6.826], [3.213, 6.752, 10.381], [8.62, 10.492, 12.691], [5.087, 2.196, 10.033], [0.05, 9.358, 9.126], [6.179, 3.286, 9.626], [6.093, 0.26, 12.158], [6.568, 8.453, 10.972], [2.004, 7.857, 12.339], [6.69, 4.342, 7.036], [7.545, 0.778, 5.412], [4.416, 7.71, 6.141], [2.776, 3.269, 6.416], [7.123, 10.321, 13.326], [5.593, 3.934, 8.179], [2.401, 5.958, 5.858], [9.656, 5.201, 7.687], [9.346, 6.672, 7.076], [7.566, 3.987, 13.505], [8.824, 0.057, 6.14], [2.109, 2.799, 11.216], [0.698, 7.549, 11.409], [0.904, 8.224, 9.94], [1.202, 10.078, 6.233], [2.55, 5.073, 8.314], [4.798, 6.534, 8.458], [0.568, 5.951, 11.477], [3.233, 3.886, 11.072], [6.364, 1.635, 6.169], [6.311, 4.262, 10.929], [6.475, 1.238, 7.751], [7.369, 4.846, 12.058], [3.366, 1.736, 6.523], [7.773, 1.135, 8.735], [0.888, 9.844, 7.824], [3.384, 7.086, 11.939], [8.456, 7.984, 7.401], [6.737, 3.186, 5.924], [10.244, 3.9, 15.295], [7.361, 0.065, 9.838], [1.851, 8.677, 5.64], [4.765, 1.607, 19.475], [4.49, 2.235, 23.162], [6.863, 6.276, 12.482], [4.366, 7.465, 19.657], [0.976, 5.837, 19.274], [2.739, 1.087, 23.586], [8.014, 9.117, 16.667], [5.121, 0.737, 17.65], [2.737, 10.153, 22.059], [6.242, 10.151, 22.057], [5.459, 9.28, 16.113], [4.49, 3.488, 21.58], [1.047, 3.847, 18.423], [6.242, 8.778, 23.527], [9.74, 8.777, 23.538], [8.001, 8.74, 21.576], [0.455, 8.993, 17.103], [2.738, 6.339, 23.588], [6.272, 0.336, 20.06], [4.49, 0.764, 21.771], [9.737, 4.898, 22.063], [7.989, 6.016, 21.768], [6.241, 1.086, 23.585], [9.499, 10.269, 19.88], [7.81, 6.702, 19.652], [4.489, 7.486, 23.159], [1.352, 4.178, 16.414], [0.982, 8.74, 21.576], [7.992, 3.49, 21.579], [8.296, 0.761, 17.829], [7.117, 6.316, 17.636], [4.47, 5.861, 18.455], [0.989, 0.767, 21.77], [2.736, 4.899, 22.066], [4.488, 6.013, 21.773], [1.088, 2.222, 19.608], [6.539, 5.118, 19.936], [6.241, 3.528, 23.533], [4.032, 8.691, 18.185], [7.992, 0.767, 21.767], [5.41, 6.776, 14.991], [2.156, 7.484, 19.294], [0.988, 3.489, 21.583], [2.735, 8.779, 23.527], [6.239, 6.338, 23.586], [7.992, 2.234, 23.161], [6.239, 4.9, 22.062], [7.047, 7.44, 15.992], [4.491, 8.738, 21.576], [6.634, 2.661, 18.977], [4.301, 3.375, 18.594], [4.432, 8.635, 14.443], [2.247, 2.371, 16.446], [9.198, 7.902, 18.748], [9.637, 5.529, 19.957], [7.991, 7.486, 23.158], [6.25, 7.875, 19.76], [9.735, 3.526, 23.537], [6.798, 0.295, 16.546], [2.204, 8.073, 17.253], [0.986, 7.487, 23.16], [2.624, 4.935, 20.036], [9.736, 6.334, 23.588], [9.74, 10.148, 22.061], [9.739, 1.083, 23.588], [0.987, 6.014, 21.772], [8.035, 1.494, 19.74], [2.979, 7.836, 15.448], [0.87, 0.621, 15.283], [6.108, 4.394, 18.038], [2.739, 3.528, 23.538], [0.989, 2.233, 23.165], [1.851, 0.724, 13.692], [4.293, 9.935, 17.271], [2.776, 10.226, 16.835], [6.715, 8.778, 13.779], [2.838, 1.153, 19.854], [4.78, 3.718, 13.439], [7.045, 0.759, 14.662], [2.688, 4.891, 15.205], [0.726, 10.378, 12.553], [3.446, 10.375, 13.919], [9.509, 9.586, 18.105], [3.701, 4.669, 19.022], [5.274, 4.304, 16.158], [8.435, 4.362, 15.14], [4.073, 4.356, 12.199], [9.726, 2.393, 19.994], [1.229, 6.134, 17.262], [8.387, 6.213, 15.194], [3.681, 5.754, 12.783], [4.457, 5.006, 14.695], [1.973, 2.369, 12.836], [6.341, 7.708, 12.28]]}, "structure_after_r2SCAN": {"cell_angstrom": [10.5, 10.5, 29.0], "elements": "O Si Si O O Si Si O O Si O O Si O O O O O Si O O O O O O O O O Si O O Si O O O Si Si O O O Si O O O Si O O Si O O Si Si Si O Si O O O O Si O O Si Si Si O Si Si O O O O Hf Hf O Hf Hf O O O Hf Hf O O O O O O O O O O Hf O O O Hf Hf Hf O O O O O O Hf O Hf O O O O O O O O O Hf Hf Hf O O O Hf O O O Hf O O Hf Hf Hf O O Hf O O Hf O O Hf O Hf Nb Be O O O O O O O O Nb Be O Nb Be O O O O Nb O Be", "tags": "1000101111101001001100001010101011101111000010000101110001101010001001101211121122121222121222211212211122211212112222212111111212112122221111221111111111111111111111", "positions_angstrom": [[10.094, 10.43, 10.291], [2.773, 7.508, 6.293], [5.548, 6.995, 7.097], [3.584, 1.217, 8.038], [2.568, 1.469, 10.429], [3.217, 6.475, 8.804], [10.257, 4.771, 10.745], [0.556, 1.194, 17.988], [4.639, 10.208, 9.991], [6.112, 9.958, 10.696], [7.691, 2.612, 9.438], [2.497, 7.604, 7.893], [1.607, 1.181, 16.74], [8.548, 8.969, 6.135], [0.393, 4.509, 6.872], [9.865, 8.318, 11.992], [6.854, 7.806, 7.609], [10.115, 5.268, 9.235], [3.957, 1.138, 9.602], [4.569, 8.098, 12.478], [9.142, 8.653, 8.706], [6.147, 5.694, 6.336], [2.276, 0.732, 5.906], [8.913, 0.657, 7.672], [0.593, 3.376, 10.788], [10.33, 0.14, 5.528], [7.751, 3.979, 16.668], [8.212, 4.478, 7.579], [9.819, 9.932, 11.827], [4.796, 1.503, 5.756], [8.822, 4.683, 11.446], [2.027, 4.667, 6.826], [3.205, 6.785, 10.372], [8.593, 10.521, 12.652], [5.082, 2.202, 10.039], [0.05, 9.358, 9.126], [6.177, 3.287, 9.624], [6.059, 0.272, 12.146], [6.56, 8.468, 10.963], [1.993, 7.89, 12.334], [6.69, 4.342, 7.036], [7.545, 0.778, 5.412], [4.416, 7.71, 6.141], [2.776, 3.269, 6.416], [7.109, 10.386, 13.314], [5.593, 3.934, 8.179], [2.401, 5.958, 5.858], [9.656, 5.201, 7.687], [9.346, 6.672, 7.076], [7.528, 4.055, 13.52], [8.824, 0.057, 6.14], [2.089, 2.85, 11.176], [0.688, 7.565, 11.413], [0.898, 8.223, 9.94], [1.202, 10.078, 6.233], [2.55, 5.073, 8.314], [4.798, 6.534, 8.458], [0.556, 5.967, 11.488], [3.2, 3.95, 11.029], [6.364, 1.635, 6.169], [6.312, 4.267, 10.919], [6.475, 1.238, 7.751], [7.334, 4.874, 12.06], [3.366, 1.736, 6.523], [7.773, 1.135, 8.735], [0.888, 9.844, 7.824], [3.379, 7.142, 11.923], [8.456, 7.984, 7.401], [6.737, 3.186, 5.924], [10.271, 4.149, 15.219], [7.354, 0.073, 9.839], [1.851, 8.677, 5.64], [4.704, 1.864, 19.411], [4.416, 2.497, 23.116], [6.768, 6.288, 12.481], [4.317, 7.727, 19.602], [0.888, 6.123, 19.246], [2.665, 1.349, 23.541], [7.914, 9.302, 16.658], [5.071, 0.987, 17.591], [2.663, 10.414, 22.013], [6.168, 10.413, 22.012], [5.355, 9.517, 16.048], [4.415, 3.75, 21.535], [0.877, 4.152, 18.413], [6.168, 9.04, 23.482], [9.666, 9.039, 23.493], [7.926, 9.002, 21.53], [0.4, 9.265, 17.046], [2.663, 6.601, 23.542], [6.203, 0.585, 20.015], [4.416, 1.025, 21.726], [9.663, 5.159, 22.018], [7.915, 6.278, 21.722], [6.166, 1.348, 23.54], [9.407, 10.463, 19.823], [7.75, 6.959, 19.604], [4.415, 7.748, 23.113], [1.309, 4.47, 16.417], [0.907, 9.002, 21.53], [7.918, 3.752, 21.533], [8.23, 0.971, 17.757], [7.08, 6.544, 17.59], [4.417, 6.127, 18.397], [0.914, 1.029, 21.724], [2.662, 5.161, 22.02], [4.414, 6.275, 21.727], [0.998, 2.501, 19.562], [6.463, 5.383, 19.901], [6.167, 3.79, 23.488], [3.996, 8.957, 18.134], [7.918, 1.028, 21.721], [5.337, 6.916, 15.001], [2.113, 7.76, 19.266], [0.914, 3.75, 21.537], [2.661, 9.041, 23.481], [6.165, 6.6, 23.54], [7.918, 2.495, 23.115], [6.165, 5.162, 22.017], [7.007, 7.62, 15.906], [4.416, 9.0, 21.53], [6.596, 2.909, 18.94], [4.268, 3.654, 18.576], [4.373, 8.773, 14.42], [2.199, 2.673, 16.591], [9.197, 8.083, 18.678], [9.558, 5.77, 19.937], [7.917, 7.748, 23.113], [6.203, 8.143, 19.708], [9.661, 3.787, 23.491], [6.729, 0.486, 16.482], [2.155, 8.347, 17.234], [0.912, 7.748, 23.114], [2.55, 5.2, 19.977], [9.662, 6.596, 23.542], [9.666, 10.41, 22.015], [9.665, 1.344, 23.542], [0.913, 6.276, 21.726], [7.968, 1.695, 19.669], [2.896, 8.066, 15.427], [0.852, 0.962, 15.272], [6.08, 4.638, 18.007], [2.665, 3.79, 23.492], [0.914, 2.495, 23.119], [1.813, 0.844, 13.676], [4.233, 10.198, 17.204], [2.713, 10.503, 16.818], [6.717, 8.855, 13.826], [2.767, 1.448, 19.796], [4.68, 3.741, 13.443], [7.047, 0.888, 14.599], [2.722, 5.111, 15.244], [0.679, 10.424, 12.594], [3.414, 10.507, 13.864], [9.439, 9.801, 18.051], [3.659, 4.949, 18.991], [5.299, 4.402, 16.12], [8.45, 4.545, 15.107], [3.998, 4.389, 12.204], [9.659, 2.566, 20.034], [1.183, 6.415, 17.24], [8.351, 6.393, 15.134], [3.68, 5.81, 12.76], [4.467, 5.095, 14.666], [1.952, 2.466, 12.799], [6.264, 7.715, 12.24]]}, "run_times": ["melt and quench of 2 cells with the learned potential PET-MAD, 64 runs (166 atoms): 3,505 to 8,430 s each on 4 vCPUs (AMD EPYC).", "r²SCAN relaxation, 128 runs (166 atoms): 115 to 928 s each on 16 vCPUs (AMD EPYC, Intel Xeon).", "HSE06 single point, 4 runs (166 atoms): 408 to 660 s each on 16 vCPUs (AMD EPYC, Intel Xeon)."]}